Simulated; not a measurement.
{"formula": "Ti2Nb4Ga3C3", "space_group": "C2/c", "property": "plasma frequency and Fermi velocity", "method": {"name": "r²SCAN", "program": "The DFT code and BoltzTraP2 26.3.1", "known_error": "In our tests on 28 metals, its plasma frequencies missed the measured ones by 13% in the median and were mostly too high, most of all in the magnets Fe and FeSn, at 1.7 and 2.6 times the measured."}, "notes": ["BoltzTraP2 interpolated the bands from 3589 irreducible k-points. The sums over the Fermi surface are at 300 K, without spin–orbit coupling. The plasma frequency is Drude's, unscreened. All electrons are taken to have one mean free path λ, which isn't calculated. Correlations that make electrons heavier are left out."], "structure": {"cell": {"a": 9.31, "b": 5.379, "c": 13.879, "beta": 102.91}, "sites": [["Ti", "8f", 0.0537, 0.0827, 0.9124], ["Nb", "8f", 0.1132, 0.4156, 0.09], ["Nb", "8f", 0.2206, 0.4172, 0.4099], ["Ga", "4e", 0, 0.5966, 0.25], ["Ga", "8f", 0.1602, 0.0769, 0.2501], ["C", "4c", 0.25, 0.25, 0], ["C", "8f", 0.0822, 0.2467, 0.5]], "relaxed_in": "r²SCAN", "starting_structure": "a calculated one from the Open Quantum Materials Database"}, "values": {"plasma_frequency_eV": 3.47, "rms_fermi_velocity_1e5_m_per_s": 4.37, "resistivity_times_mean_free_path_1e-16_ohm_m2": 20.0, "lowest_plasma_frequency_eV": 2.68, "highest_plasma_frequency_eV": 3.82, "resistivity_times_mean_free_path_along_best_axis_1e-16_ohm_m2": 17.4, "resistivity_times_mean_free_path_along_worst_axis_1e-16_ohm_m2": 28.1}, "ground_state": {"method": "r²SCAN", "program": "dft", "energy_above_hull_meV_per_atom": 0, "magnetic_order": "none"}, "notes_on_the_results": {"notes": ["The plasma frequency is 3.82 eV along b, 3.80 at 2° from a and 2.68 at 2° from the normal to the ab plane, with a root mean square of 3.47. On their own k-mesh, these sums have 0.34 states per eV and atom at the Fermi level.", "The resistivity times λ is 17.4 × 10⁻¹⁶ Ω m² along b, 17.5 at 3° from a and 28.1 at 3° from the normal to the ab plane, with a harmonic mean of 20.0."]}, "run_times": {"this_property": ["r²SCAN single point with band energies, 13 runs (24 atoms, 144 k-points): from 18 s (bands at 164 k-points) to 2.7 min (bands at 897 k-points) on 16 vCPUs, summing to 18 min.", "BoltzTraP2, band interpolation and Boltzmann transport, 4 runs (24 atoms, 8 bands): from 3 s (70 irreducible k-points) to 7 s (1,214 irreducible k-points) on 4 vCPUs (Intel Xeon), summing to 16 s.", "BoltzTraP2, band interpolation and Boltzmann transport (24 atoms, 8 bands, 3,589 irreducible k-points): 33 s on 32 vCPUs (Intel Xeon).", "Together these used 5.1 vCPU-hours."]}}